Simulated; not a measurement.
{"formula": "MoTe2", "space_group": "P-6m2", "property": "one free layer's structure and bands, and the energy to peel it off the crystal", "method": {"name": "r²SCAN+rVV10, with HSE06 for the gap that is marked so", "program": "dft", "known_error": "In our tests its exfoliation energies lay within the wide scatter of measurements for three crystals and 35% under the one measurement for a fourth, the gaps of 11 monolayers were on average a fifth narrower than tunnelling spectra give on a substrate (which itself narrows them), and the ionisation energies of three dichalcogenides were within 0.15 eV of the usual values on a substrate, so that with the narrow gaps their affinities came out 0.4 to 0.6 eV too large, while wide-gap BN's ionisation energy was 1.5 eV too small. Those tests were all without HSE06."}, "notes": ["The layer's other figures leave out spin–orbit coupling.", "The shortest contact between the crystal's layers is Te–Te.", "The layer was relaxed with about 14 Å of vacuum between its images, keeping its symmetry, and wasn't tested for distortions or unstable vibrations. Its cell is converged to about 0.3% by its stress, with any steps made between relaxations in fixed cells.", "The space group and the ground state are the bulk crystal's, as are the sizes of the errors in the later notes, though their warnings about the method hold for the layer too.", "The remaining notes are on the crystal's structure and ground state.", "Without spin–orbit coupling, a narrow gap in r²SCAN+rVV10 of a compound of Sb, Te, Hg or Tl can be too wide as well as too narrow."], "caution": "Some of these results are doubtful; see the notes after them.", "structure": {"free_layer": {"layer_group_in_its_standard_setting": "p-6m2", "cell": {"a": 3.54, "b": 3.54, "gamma": 120.0}, "columns": ["element", "x", "y", "height_Å"], "atoms": [["Mo", 0.0, 0.0, 0.0], ["Te", 0.6667, 0.3333, -1.794], ["Te", 0.6667, 0.3333, 1.794]], "relaxed_in": "r²SCAN+rVV10"}, "bulk_crystal": {"cell": {"a": 3.54, "c": 22.015}, "sites": [["Mo", "1a", 0, 0, 0], ["Mo", "2h", "1/3", "2/3", 0.3222], ["Te", "2g", 0, 0, 0.2406], ["Te", "2g", 0, 0, 0.4037], ["Te", "2h", "1/3", "2/3", 0.0815]], "relaxed_in": "r²SCAN+rVV10", "starting_structure": "a calculated one from the Alexandria database"}}, "values": {"exfoliation_energy_meV_per_Å2": 20.0, "exfoliation_energy_meV_per_atom": 72, "exfoliation_energy_from_a_better_stacking_meV_per_Å2": 22.8, "layer_band_gap_eV": 1.17, "layer_gap_is_direct": true, "layer_valence_top_at": "K", "layer_conduction_bottom_at": "K", "layer_band_gap_hse06_eV": 1.51, "layer_band_gap_with_spin_orbit_eV": 1.03, "layer_ionisation_energy_eV": 5.08, "layer_electron_affinity_eV": 3.91, "layer_magnetic_order": "none", "layer_thickness_between_outermost_nuclei_Å": 3.59, "layer_strain_when_freed_percent": 0.0, "layer_spacing_in_the_crystal_Å": 7.34, "shortest_contact_between_layers_Å": 4.06}, "ground_state": {"method": "r²SCAN+rVV10", "program": "dft", "energy_above_hull_meV_per_atom": 11, "magnetic_order": "none"}, "notes_on_the_results": {"notes": ["By an estimate from runs of rigid layers, the crystal would gain 2.8 meV/Å² by sliding its layers to another stacking.", "Where the edges lie is less sure than the gap, since other valleys may come close.", "In HSE06, by the DFT code, at the same positions and without spin–orbit coupling, the layer's gap is 1.51 eV, direct or nearly so. The crystal's gap in HSE06 is 1.28 eV.", "In the DFT code's r²SCAN+rVV10, the layer's gap is 1.03 eV with spin–orbit coupling and 1.17 eV without.", "The remaining notes are on the crystal's structure and ground state.", "The crystal lies 11 meV per atom above another structure of this formula, a measured one (COD 9009147) in space group P6_3/mmc."]}, "run_times": {"this_property": ["r²SCAN+rVV10 single point, 18 runs: from 5 s (3 atoms, 81 k-points, cell with vacuum) to 68 s (9 atoms, 162 k-points) on 4 vCPUs, summing to 6.7 min.", "r²SCAN+rVV10 single point, 6 runs (9 atoms, 162 k-points): 12 to 18 s each on 16 vCPUs, summing to 86 s.", "r²SCAN+rVV10 relaxation in a fixed cell, 4 runs (3 atoms, 81 k-points, cell with vacuum, 4 steps): 7 to 14 s each on 4 vCPUs, summing to 41 s.", "r²SCAN+rVV10 single point with band energies, 4 runs (3 atoms, 49 k-points, cell with vacuum): from 6 s (bands at 11 k-points) to 25 s (bands at 53 k-points) on 4 vCPUs, summing to 62 s.", "HSE06 single point with band energies, 2 runs (128 k-points): 19 s (3 atoms, bands at 4 k-points, cell with vacuum) and 42 s (9 atoms, bands at 3 k-points) on 16 vCPUs (AMD EPYC).", "HSE06 single point (9 atoms, 128 k-points): 54 s on 16 vCPUs (AMD EPYC).", "r²SCAN+rVV10+SOC single point with band energies (3 atoms, 72 k-points, bands at 11 k-points, cell with vacuum): 13 s on 4 vCPUs (AMD EPYC).", "r²SCAN+rVV10+SOC single point with band energies (3 atoms, 72 k-points, with a search for the band edges over many further k-points, cell with vacuum): 7 s on 16 vCPUs (AMD EPYC).", "Together these used 90 vCPU-minutes."]}}